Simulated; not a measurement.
{"series": "on several surfaces: Ta(NMe₂)₅ dissociates at its bond to NMe₂", "what_changes": "the surface", "about": "These values are gathered from the members' own records, and the series may have further members that aren't given here. A pair of members is compared in the methods that have both. The methods disagree on it if two put it in opposite orders, each by more than any stated margin, and it's otherwise too close to tell if one is within that margin. Signs are counted likewise. A percentage is null where the mean size is within the margin. Agreement between methods doesn't show that they're right.", "quantities": [{"quantity": "the barrier from the lowest earlier minimum on the surface to the saddle, in eV", "methods_and_checks": ["Plane-wave PAW DFT on slabs in VASP 6.6.1, with no zero-point terms. A learned potential proposed the structures, r²SCAN+rVV10 converged them, and any other method is a single point on those. This sort of step missed our check against measurements. Against 2 measured activation energies of water's and methanol's sticking on Si(001), with zero-point terms added, r²SCAN+rVV10 was off by 0.45 eV on average (123% of their mean size), and too low in each. On the same structures the error was 0.27 eV (74%) in HSE06-D3(BJ), 0.33 eV (92%) in rev-vdW-DF2, 0.15 eV (40%) in RPBE. An apparent activation energy of sticking is only a rough measure of the saddle's energy from the gas. No precursor was checked. These checks, and any counts of repeated searches, are from calculations in our DFT code, another code. On our DFT code's structures for 81 cases, VASP's barriers and energies differed from that code's by a mean 0.016 eV in r²SCAN+rVV10 (1.4% of their mean size), by 0.009 eV or less in HSE06-D3(BJ) and RPBE (under 1%), and by 0.031 eV in rev-vdW-DF2 (3%). In the 38 quickest of 64 cases that were repeated whole, r²SCAN+rVV10's values differed by a median 0.013 eV (1%). But three of those searches ended with another path or site, and had values up to fourfold, or 1.5 eV, apart. RPBE has no dispersion term, so can put a state that dispersion binds, as it does a large adsorbed molecule, far too high. The methods' agreement is therefore also counted without it."], "members": [{"member": "bare Si(100), with buckled dimers (p(2×2))", "note": "Its own record lists a doubt.", "r²SCAN+rVV10": 0.39, "HSE06-D3(BJ)": 0.35, "rev-vdW-DF2": 0.36, "RPBE": 0.61}, {"member": "bare monoclinic ZrO₂(-111)", "note": "Its own record lists a doubt. Its saddle is very loose, or another motion's.", "r²SCAN+rVV10": 0.26, "HSE06-D3(BJ)": 0.26, "rev-vdW-DF2": 0.26, "RPBE": 0.41}, {"member": "bare α-Al₂O₃(0001)", "r²SCAN+rVV10": 0.31, "HSE06-D3(BJ)": 0.39, "rev-vdW-DF2": 0.28, "RPBE": 0.53}, {"member": "bare α-quartz SiO₂(0001), closed by siloxane bridges", "note": "Its own record lists a doubt.", "r²SCAN+rVV10": 3.55, "HSE06-D3(BJ)": 3.59, "rev-vdW-DF2": 3.4, "RPBE": 4.86}, {"member": "bare β-Si₃N₄(0001)", "note": "Only a part of the step has a saddle."}], "agreement": {"margin": 0.03, "all methods but RPBE": {"on_each_member's_sign": {"agree": 4, "disagree": 0}, "on_each_pair's_order": {"agree": 4, "disagree": 1, "too_close_to_tell": 1}}, "all methods": {"on_each_member's_sign": {"agree": 4, "disagree": 0}, "on_each_pair's_order": {"agree": 4, "disagree": 1, "too_close_to_tell": 1}}, "HSE06-D3(BJ) against r²SCAN+rVV10": {"on_each_member's_sign": {"agree": 4, "disagree": 0}, "on_each_pair's_order": {"agree": 5, "disagree": 1}, "mean_difference": 0.02, "mean_absolute_difference_as_percent_of_the_mean_size": 3.5, "mean_absolute_difference_in_changes_between_members_as_percent_of_their_mean_size": 4.0}, "rev-vdW-DF2 against r²SCAN+rVV10": {"on_each_member's_sign": {"agree": 4, "disagree": 0}, "on_each_pair's_order": {"agree": 5, "disagree": 0, "too_close_to_tell": 1}, "mean_difference": -0.0525, "mean_absolute_difference_as_percent_of_the_mean_size": 4.7, "mean_absolute_difference_in_changes_between_members_as_percent_of_their_mean_size": 4.5}, "RPBE against r²SCAN+rVV10": {"on_each_member's_sign": {"agree": 4, "disagree": 0}, "on_each_pair's_order": {"agree": 6, "disagree": 0}, "mean_difference": 0.475, "mean_absolute_difference_as_percent_of_the_mean_size": 42.1, "mean_absolute_difference_in_changes_between_members_as_percent_of_their_mean_size": 35.0}}}, {"quantity": "the largest rise on the whole way from the reactants to the products, any desorption included, in eV", "methods_and_checks": ["Plane-wave PAW DFT on slabs in VASP 6.6.1, with no zero-point terms. A learned potential proposed the structures, r²SCAN+rVV10 converged them, and any other method is a single point on those. This sort of step missed our check against measurements. Against 2 measured activation energies of water's and methanol's sticking on Si(001), with zero-point terms added, r²SCAN+rVV10 was off by 0.45 eV on average (123% of their mean size), and too low in each. On the same structures the error was 0.27 eV (74%) in HSE06-D3(BJ), 0.33 eV (92%) in rev-vdW-DF2, 0.15 eV (40%) in RPBE. An apparent activation energy of sticking is only a rough measure of the saddle's energy from the gas. No precursor was checked. These checks, and any counts of repeated searches, are from calculations in our DFT code, another code. On our DFT code's structures for 81 cases, VASP's barriers and energies differed from that code's by a mean 0.016 eV in r²SCAN+rVV10 (1.4% of their mean size), by 0.009 eV or less in HSE06-D3(BJ) and RPBE (under 1%), and by 0.031 eV in rev-vdW-DF2 (3%). In the 38 quickest of 64 cases that were repeated whole, r²SCAN+rVV10's values differed by a median 0.013 eV (1%). But three of those searches ended with another path or site, and had values up to fourfold, or 1.5 eV, apart. RPBE has no dispersion term, so can put a state that dispersion binds, as it does a large adsorbed molecule, far too high. The methods' agreement is therefore also counted without it."], "members": [{"member": "bare Si(100), with buckled dimers (p(2×2))", "note": "Its own record lists a doubt.", "r²SCAN+rVV10": 0.39, "HSE06-D3(BJ)": 0.35, "rev-vdW-DF2": 0.36, "RPBE": 1.23}, {"member": "bare monoclinic ZrO₂(-111)", "note": "Its own record lists a doubt. Its saddle is very loose, or another motion's.", "r²SCAN+rVV10": 0.26, "HSE06-D3(BJ)": 0.26, "rev-vdW-DF2": 0.26, "RPBE": 1.7}, {"member": "bare α-Al₂O₃(0001)", "r²SCAN+rVV10": 0.31, "HSE06-D3(BJ)": 0.39, "rev-vdW-DF2": 0.28, "RPBE": 0.77}, {"member": "bare α-quartz SiO₂(0001), closed by siloxane bridges", "note": "Its own record lists a doubt.", "r²SCAN+rVV10": 3.55, "HSE06-D3(BJ)": 3.59, "rev-vdW-DF2": 3.4, "RPBE": 5.3}, {"member": "bare β-Si₃N₄(0001)", "note": "Other bonds changed too, so its value isn't this step's."}], "agreement": {"margin": 0.03, "all methods but RPBE": {"on_each_member's_sign": {"agree": 4, "disagree": 0}, "on_each_pair's_order": {"agree": 4, "disagree": 1, "too_close_to_tell": 1}}, "all methods": {"on_each_member's_sign": {"agree": 4, "disagree": 0}, "on_each_pair's_order": {"agree": 3, "disagree": 3}}, "HSE06-D3(BJ) against r²SCAN+rVV10": {"on_each_member's_sign": {"agree": 4, "disagree": 0}, "on_each_pair's_order": {"agree": 5, "disagree": 1}, "mean_difference": 0.02, "mean_absolute_difference_as_percent_of_the_mean_size": 3.5, "mean_absolute_difference_in_changes_between_members_as_percent_of_their_mean_size": 4.0}, "rev-vdW-DF2 against r²SCAN+rVV10": {"on_each_member's_sign": {"agree": 4, "disagree": 0}, "on_each_pair's_order": {"agree": 5, "disagree": 0, "too_close_to_tell": 1}, "mean_difference": -0.0525, "mean_absolute_difference_as_percent_of_the_mean_size": 4.7, "mean_absolute_difference_in_changes_between_members_as_percent_of_their_mean_size": 4.5}, "RPBE against r²SCAN+rVV10": {"on_each_member's_sign": {"agree": 4, "disagree": 0}, "on_each_pair's_order": {"agree": 4, "disagree": 2}, "mean_difference": 1.12, "mean_absolute_difference_as_percent_of_the_mean_size": 99.6, "mean_absolute_difference_in_changes_between_members_as_percent_of_their_mean_size": 44.9}}}, {"quantity": "the saddle's energy from the gas, in eV", "methods_and_checks": ["Plane-wave PAW DFT on slabs in VASP 6.6.1, with no zero-point terms. A learned potential proposed the structures, r²SCAN+rVV10 converged them, and any other method is a single point on those. This sort of step missed our check against measurements. Against 2 measured activation energies of water's and methanol's sticking on Si(001), with zero-point terms added, r²SCAN+rVV10 was off by 0.45 eV on average (123% of their mean size), and too low in each. On the same structures the error was 0.27 eV (74%) in HSE06-D3(BJ), 0.33 eV (92%) in rev-vdW-DF2, 0.15 eV (40%) in RPBE. An apparent activation energy of sticking is only a rough measure of the saddle's energy from the gas. No precursor was checked. These checks, and any counts of repeated searches, are from calculations in our DFT code, another code. On our DFT code's structures for 81 cases, VASP's barriers and energies differed from that code's by a mean 0.016 eV in r²SCAN+rVV10 (1.4% of their mean size), by 0.009 eV or less in HSE06-D3(BJ) and RPBE (under 1%), and by 0.031 eV in rev-vdW-DF2 (3%). In the 38 quickest of 64 cases that were repeated whole, r²SCAN+rVV10's values differed by a median 0.013 eV (1%). But three of those searches ended with another path or site, and had values up to fourfold, or 1.5 eV, apart. RPBE has no dispersion term, so can put a state that dispersion binds, as it does a large adsorbed molecule, far too high. The methods' agreement is therefore also counted without it."], "members": [{"member": "bare Si(100), with buckled dimers (p(2×2))", "note": "Its own record lists a doubt.", "r²SCAN+rVV10": -1.13, "HSE06-D3(BJ)": -1.17, "rev-vdW-DF2": -1.09, "RPBE": 1.23}, {"member": "bare monoclinic ZrO₂(-111)", "note": "Its own record lists a doubt. Its saddle is very loose, or another motion's.", "r²SCAN+rVV10": -1.9, "HSE06-D3(BJ)": -2.17, "rev-vdW-DF2": -1.43, "RPBE": 1.7}, {"member": "bare α-Al₂O₃(0001)", "r²SCAN+rVV10": -2.5, "HSE06-D3(BJ)": -2.69, "rev-vdW-DF2": -2.15, "RPBE": 0.77}, {"member": "bare α-quartz SiO₂(0001), closed by siloxane bridges", "note": "Its own record lists a doubt.", "r²SCAN+rVV10": 2.87, "HSE06-D3(BJ)": 2.75, "rev-vdW-DF2": 2.78, "RPBE": 5.3}, {"member": "bare β-Si₃N₄(0001)", "note": "Only a part of the step has a saddle."}], "agreement": {"margin": 0.03, "all methods but RPBE": {"on_each_member's_sign": {"agree": 4, "disagree": 0}, "on_each_pair's_order": {"agree": 6, "disagree": 0}}, "all methods": {"on_each_member's_sign": {"agree": 1, "disagree": 3}, "on_each_pair's_order": {"agree": 5, "disagree": 1}}, "HSE06-D3(BJ) against r²SCAN+rVV10": {"on_each_member's_sign": {"agree": 4, "disagree": 0}, "on_each_pair's_order": {"agree": 6, "disagree": 0}, "mean_difference": -0.155, "mean_absolute_difference_as_percent_of_the_mean_size": 7.4, "mean_absolute_difference_in_changes_between_members_as_percent_of_their_mean_size": 4.5}, "rev-vdW-DF2 against r²SCAN+rVV10": {"on_each_member's_sign": {"agree": 4, "disagree": 0}, "on_each_pair's_order": {"agree": 6, "disagree": 0}, "mean_difference": 0.192, "mean_absolute_difference_as_percent_of_the_mean_size": 11.3, "mean_absolute_difference_in_changes_between_members_as_percent_of_their_mean_size": 11.8}, "RPBE against r²SCAN+rVV10": {"on_each_member's_sign": {"agree": 1, "disagree": 3}, "on_each_pair's_order": {"agree": 5, "disagree": 1}, "mean_difference": 2.92, "mean_absolute_difference_as_percent_of_the_mean_size": 138.8, "mean_absolute_difference_in_changes_between_members_as_percent_of_their_mean_size": 27.0}}}, {"quantity": "the adsorption energy, in eV", "methods_and_checks": ["Plane-wave PAW DFT on slabs in VASP 6.6.1, with no zero-point terms. A learned potential proposed the structures, r²SCAN+rVV10 converged them, and any other method is a single point on those. This sort of step missed our check against measurements. Against 2 measured activation energies of water's and methanol's sticking on Si(001), with zero-point terms added, r²SCAN+rVV10 was off by 0.45 eV on average (123% of their mean size), and too low in each. On the same structures the error was 0.27 eV (74%) in HSE06-D3(BJ), 0.33 eV (92%) in rev-vdW-DF2, 0.15 eV (40%) in RPBE. An apparent activation energy of sticking is only a rough measure of the saddle's energy from the gas. No precursor was checked. These checks, and any counts of repeated searches, are from calculations in our DFT code, another code. On our DFT code's structures for 81 cases, VASP's barriers and energies differed from that code's by a mean 0.016 eV in r²SCAN+rVV10 (1.4% of their mean size), by 0.009 eV or less in HSE06-D3(BJ) and RPBE (under 1%), and by 0.031 eV in rev-vdW-DF2 (3%). In the 38 quickest of 64 cases that were repeated whole, r²SCAN+rVV10's values differed by a median 0.013 eV (1%). But three of those searches ended with another path or site, and had values up to fourfold, or 1.5 eV, apart. RPBE has no dispersion term, so can put a state that dispersion binds, as it does a large adsorbed molecule, far too high. The methods' agreement is therefore also counted without it."], "members": [{"member": "bare Si(100), with buckled dimers (p(2×2))", "note": "Its own record lists a doubt.", "r²SCAN+rVV10": -1.52, "HSE06-D3(BJ)": -1.52, "rev-vdW-DF2": -1.44, "RPBE": 0.62}, {"member": "bare monoclinic ZrO₂(-111)", "note": "Its own record lists a doubt.", "r²SCAN+rVV10": -2.16, "HSE06-D3(BJ)": -2.43, "rev-vdW-DF2": -1.69, "RPBE": 1.29}, {"member": "bare α-Al₂O₃(0001)", "r²SCAN+rVV10": -2.81, "HSE06-D3(BJ)": -3.08, "rev-vdW-DF2": -2.43, "RPBE": 0.24}, {"member": "bare α-quartz SiO₂(0001), closed by siloxane bridges", "note": "Its own record lists a doubt.", "r²SCAN+rVV10": -0.68, "HSE06-D3(BJ)": -0.85, "rev-vdW-DF2": -0.62, "RPBE": 0.45}, {"member": "bare β-Si₃N₄(0001)", "note": "Its own record lists a doubt. A deeper minimum, in which a bond had already parted, isn't counted.", "r²SCAN+rVV10": -3.09, "HSE06-D3(BJ)": -3.37, "rev-vdW-DF2": -2.77, "RPBE": -0.28}], "agreement": {"margin": 0.03, "all methods but RPBE": {"on_each_member's_sign": {"agree": 5, "disagree": 0}, "on_each_pair's_order": {"agree": 10, "disagree": 0}}, "all methods": {"on_each_member's_sign": {"agree": 1, "disagree": 4}, "on_each_pair's_order": {"agree": 7, "disagree": 3}}, "HSE06-D3(BJ) against r²SCAN+rVV10": {"on_each_member's_sign": {"agree": 5, "disagree": 0}, "on_each_pair's_order": {"agree": 10, "disagree": 0}, "mean_difference": -0.198, "mean_absolute_difference_as_percent_of_the_mean_size": 9.6, "mean_absolute_difference_in_changes_between_members_as_percent_of_their_mean_size": 10.8}, "rev-vdW-DF2 against r²SCAN+rVV10": {"on_each_member's_sign": {"agree": 5, "disagree": 0}, "on_each_pair's_order": {"agree": 10, "disagree": 0}, "mean_difference": 0.262, "mean_absolute_difference_as_percent_of_the_mean_size": 12.8, "mean_absolute_difference_in_changes_between_members_as_percent_of_their_mean_size": 18.3}, "RPBE against r²SCAN+rVV10": {"on_each_member's_sign": {"agree": 1, "disagree": 4}, "on_each_pair's_order": {"agree": 7, "disagree": 3}, "mean_difference": 2.52, "mean_absolute_difference_as_percent_of_the_mean_size": 122.6, "mean_absolute_difference_in_changes_between_members_as_percent_of_their_mean_size": 90.8}}}, {"quantity": "the reaction energy, in eV"}]}